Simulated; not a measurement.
{"formula": "Ni2HfSn", "space_group": "Fm-3m", "property": "relaxed structure and ground state", "method": {"name": "PBEsol", "program": "dft", "in_general": "The crystal is relaxed with density functional theory in a plane-wave PAW code, using PBEsol, a GGA functional, with spin. DFT starts from a learned potential's guess (PET-MAD or PET-OMat) where that lies near the starting structure, and from the starting structure too where the guess goes far. A few collinear magnetic orders are tried wherever a moment survives, and the relaxation keeps the starting symmetry unless such an order lowers it. All this is at 0 K, for perfectly ordered crystals, without zero-point energy, spin–orbit coupling, a Hubbard U or long-range dispersion forces."}, "structure": {"cell": {"a": 6.199}, "sites": [["Ni", "8c", 0.25, 0.25, 0.25], ["Hf", "4a", 0, 0, 0], ["Sn", "4b", 0.5, 0.5, 0.5]], "relaxed_in": "PBEsol", "starting_structure": "a measured one from the Crystallography Open Database", "before_relaxation": {"space_group": "Fm-3m", "cell": {"a": 6.24}, "sites": [["Ni", "8c", 0.25, 0.25, 0.25], ["Hf", "4a", 0, 0, 0], ["Sn", "4b", 0.5, 0.5, 0.5]]}}, "values": {"volume_Å3_per_atom": 14.89, "density_g_per_cm3": 11.56, "formation_energy_eV_per_atom": -0.527, "band_gap_eV": 0.0, "magnetic_order": "none"}, "measured": ["Measured at an unlisted temperature: a = 6.240 Å (Journal of Magnetism and Magnetic Materials 30, 374, 1983; COD 1523151). The relaxed volume is 2.0% smaller."], "notes_on_the_results": {"notes": ["Relaxed Ni₂HfSn: space group Fm-3m, 4 atoms in the primitive cell, 14.89 Å³ per atom, 11.56 g/cm³", "Neighbours: Ni has 4 Hf at 2.68 Å, 4 Sn at 2.68 Å and 6 Ni at 3.10 Å. Hf has 8 Ni at 2.68 Å and 6 Sn at 3.10 Å. Sn has 8 Ni at 2.68 Å and 6 Hf at 3.10 Å.", "Formation energy: −0.527 eV per atom, from ferromagnetic fcc Ni (space group Fm-3m), hcp Hf (space group P6_3/mmc) and white Sn (space group I4_1/amd; PBEsol puts this form 26 meV per atom lower than grey Sn).", "Magnetism: no moments. No lower state came from starting with parallel spins.", "Band gap (PBEsol): none, so it is a metal. The density of states at the Fermi level, averaged over about 0.1 eV, is 0.50 per eV per atom."]}, "run_times": {"this_calculation": ["PBEsol single point, 4 runs (4 atoms): from 3 s (5×5×5 k-mesh, spin-polarised) to 6 s (8×8×8 k-mesh, spin-polarised, light settings) on 4 vCPUs (Intel Xeon), summing to 18 s.", "PBEsol relaxation, 2 runs (4 atoms): 6 s (9×9×9 k-mesh, 5 steps) and 11 s (15×15×15 k-mesh, 4 steps) on 4 vCPUs (Intel Xeon).", "PBEsol single point with band energies (4 atoms, 9×9×9 k-mesh, bands at 132 k-points): 5 s on 4 vCPUs (Intel Xeon).", "Together these used 2.7 vCPU-minutes."]}}